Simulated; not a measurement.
{"formula": "Cu2SiSeS2", "space_group": "Imm2", "property": "surface energy and band edges", "of": {"face": "(0 1 1)", "terminations": ["half a plane of Cu, with Se at 0.54 Å beneath it as cut", "half a plane of Cu, with S at 1.20 Å beneath it as cut"]}, "method": {"name": "r²SCAN on a slab", "program": "dft"}, "notes": ["The cut leaves half of one plane on each side, and a face that ends in a whole plane can have very different values.", "The cut breaks 6.5 Cu–S (2.27 to 2.28 Å) and 6.5 Cu–Se (2.47 Å) bonds per nm², for the two new faces together.", "The slab's two sides differ, so its energy and stress are their means, and any pair of numbers is in the order of the terminations.", "The slab is bare and stoichiometric. A learned potential (PET-OMat) chose its cut.", "The remaining notes are on the crystal's structure and ground state.", "r²SCAN puts Cu's and Ag's filled d levels too high, so such a compound's gap is typically 0.6 to 1.1 eV too narrow, and can close."], "caution": "Some of these results are doubtful; see the notes after them.", "values": {"mean_surface_energy_J_per_m2": null, "ionisation_energy_eV": null, "electron_affinity_eV": null}, "structure": {"cell": {"a": 3.745, "b": 11.056, "c": 5.371}, "sites": [["Cu", "4d", 0, 0.3252, 0], ["Si", "2a", 0, 0, 0.0602], ["Se", "2b", 0, 0.5, 0.2856], ["S", "4d", 0, 0.1631, 0.2632]], "relaxed_in": "r²SCAN", "starting_structure": "a calculated one, made by putting other elements into a structure from the Materials Project or the Crystallography Open Database and relaxing it with the learned potential PET-OMat", "slab": {"atoms": 60, "thickness_A": 24.2, "surface_cell": {"a": 6.42, "b": 7.49, "gamma": 106.9}}}, "ground_state": {"method": "r²SCAN", "program": "dft", "energy_above_hull_meV_per_atom": 5, "magnetic_order": "none"}, "notes_on_the_results": {"notes": ["As cut, the slab seems to have an electric field inside, from a polar cut or from charge that passes between its sides, and it wasn't relaxed. Another termination of this face needn't have one. Such a field tilts a slab's levels, and makes its energy depend on its thickness. So its figures are unreliable, and none is given as a value."], "on_the_method": {"known_error": "None applies, since it gives no value."}}, "run_times": {"this_property": ["The learned potential PET-OMat, first guess at the structure, which DFT may not use (6 atoms): 8 s on 4 vCPUs (AMD EPYC).", "The learned potential PET-OMat, screening and relaxations of candidate slabs, 4 runs (at most 128 atoms): from 26 s (1 face) to 2.8 min (14 faces) on 16 vCPUs, summing to 5.1 min.", "r²SCAN relaxation in a fixed cell, 4 runs (cell with vacuum): from 18 s (18 atoms, 30 k-points, 4 steps) to 71 s (54 atoms, 10 k-points, 6 steps) on 16 vCPUs (AMD EPYC), summing to 2.8 min.", "r²SCAN single point, 8 runs: from 26 s (36 atoms, 18 k-points, cell with vacuum) to 3.6 min (60 atoms, 72 k-points, cell with vacuum) on 16 vCPUs (AMD EPYC), summing to 12 min.", "r²SCAN single point, 8 runs: from 11 s (6 atoms, 324 k-points) to 73 s (24 atoms, 48 k-points, cell with vacuum) on 4 vCPUs (AMD EPYC), summing to 4.2 min.", "r²SCAN single point with band energies, 2 runs (cell with vacuum): 44 s (24 atoms, 48 k-points, bands at 33 k-points) and 94 s (54 atoms, 18 k-points, bands at 18 k-points) on 16 vCPUs (AMD EPYC).", "r²SCAN single point with band energies, 2 runs (6 atoms, bands at 1 k-point): 8 s (135 k-points) and 11 s (243 k-points) on 4 vCPUs (AMD EPYC).", "HSE06 single point with band energies (6 atoms, 135 k-points, bands at 1 k-point): 12 s on 16 vCPUs (AMD EPYC).", "HSE06 single point, 2 runs (cell with vacuum): 1.7 min (18 atoms, 15 k-points) and 8.3 min (36 atoms, 6 k-points) on 16 vCPUs (AMD EPYC).", "Together these used 8.9 vCPU-hours.", "These runs were for 4 cuts of its faces together."]}}